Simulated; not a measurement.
{"formula": "MgCdTe2", "space_group": "R3m", "property": "barrier to an ion's migration", "of": {"ion": "Mg", "charge": 2, "mechanism": "vacancy", "path": "the easiest"}, "method": {"name": "r²SCAN+rVV10 in a supercell, on paths from nudged elastic bands in the learned potential PET-MAD", "program": "The DFT code, with UPET 0.3.1 and ASE 3.30 for the paths", "known_error": "For doubly charged ions in crystals without moments we have compared only four barriers with measurements, which plain r²SCAN missed by 0.1 to 0.3 eV, three of them too low."}, "notes": ["The barrier is the least energy, above the lowest form of one isolated vacancy, at which the hops that were found join into an endless path. The energy to make the vacancy, its binding to other defects, and zero-point motion are left out.", "The supercell has 64 atoms and repeats every 13.0 Å, with the crystal's lattice held. The vacancy is made by removing Mg²⁺, against a uniform background charge, so no polaron goes with it.", "The potential's own figures, the neighbours at the saddle and the size corrections come from structures that the learned potential PET-MAD relaxed and DFT didn't. The potential was trained on r²SCAN, and has no notion of charge.", "Each energy has its own size correction, for the strain between the defect and its periodic copies, which the potential finds in a cell of 256 atoms. By a sum over point charges, the charge's interaction with its copies makes the barrier too high by about 0.5 eV divided by the static permittivity, which wasn't calculated.", "The search follows a limited number of forms and hops, and can miss a lower path.", "Fixed settings of the search for hops, unless a run says otherwise: BFGS relaxes the defect's forms to 0.015 eV/Å or for 150 steps, whichever comes first. Each hop is first relaxed halfway along, in up to 5 of the roomiest ways past the atoms in between. Only hops that may bear on a barrier, and a few more, get a band, by one of those ways. Another way gets one only if its middle lies below that band's top, so a lower way can be missed. A band starts with 5 to 9 images between its ends, and has springs of 1 eV/Å² and the improved tangent. FIRE moves it to 0.3 eV/Å or for 25 steps, and then, with its top image climbing and looser limits for the others, to 0.04 eV/Å or for 80 steps. A band that passes a resting place is split there. A top image that hasn't settled is then moved on its own, by BFGS. A hop is given up if its ends relax to other places, if over 0.12 eV/Å is left on its top image, or if an atom jumps over 2.2 Å between images. In a larger cell BFGS relaxes each form and saddle to 0.01 eV/Å or for 110 steps, with a saddle kept from moving along its band. Any band still running 120 minutes into the search is stopped, and so is any relaxation at 180 minutes.", "Fixed settings of DFT's correction of a hop: it takes up to 10 quasi-Newton steps, which start from the potential's force constants and move no atom over 0.2 Å. They end once the next is predicted to change the energy by under 0.02 eV, or 0.06 after the last that is allowed, and that change is added. A saddle whose first forces reach 0.15 eV/Å (rms) is also tested by a step off it, if any step is left.", "The values leave out spin–orbit coupling.", "The remaining notes are on the crystal's structure and ground state.", "The gap in r²SCAN+rVV10 is typically 20 to 30% too narrow, by our tests.", "With spin–orbit coupling a gap in r²SCAN+rVV10 is usually too narrow, so it needn't be nearer the real one than the gap without."], "caution": "Some of these results are doubtful; see the notes after them.", "values": {"barrier_eV": 0.8, "path_crosses_the_crystal": "in the ab plane", "hops_calculated_in_DFT": [{"between": "two Mg sites", "length_Å": 4.58, "direction": "along a", "saddle_above_the_lowest_form_eV": 0.8}], "neighbours_of_the_moving_ion": {"at_the_limiting_saddle": "5 Te at 2.67 to 3.08 Å and 1 Cd at 3.55 Å", "nearest_other_atom_there": "Mg at 3.54 Å", "nearest_Te_there_had_they_not_moved": "2.41 to 3.33 Å", "nearest_Te_when_it_is_on_its_lattice_site": "4 at 2.79 Å"}, "size_correction_in_the_barrier_eV": -0.03, "by_the_learned_potential_alone": {"barrier_eV": 0.87, "energies_along_the_limiting_hop_without_size_correction_eV": [0.0, 0.14, 0.51, 0.78, 0.88, 0.9, 0.86, 0.74, 0.48, 0.12, 0.0], "limiting_hop_bows_by_Å": 0.9}}, "structure": {"cell": {"a": 4.585, "c": 22.399}, "sites": [["Mg", "3a", 0, 0, 0], ["Cd", "3a", 0, 0, 0.4986], ["Te", "3a", 0, 0, 0.3725], ["Te", "3a", 0, 0, 0.8755]], "relaxed_in": "r²SCAN+rVV10", "starting_structure": "a calculated one from the Alexandria database"}, "ground_state": {"method": "r²SCAN+rVV10", "program": "dft", "energy_above_hull_meV_per_atom": 2, "magnetic_order": "none"}, "notes_on_the_results": {"notes": ["For the vacancy and the saddle, DFT's energy is that of a structure which the potential relaxed and DFT didn't, since DFT's forces on it were already small.", "On the potential's vacancy and saddle, r²SCAN+rVV10 found forces of 0.04 eV/Å (rms), for which the change from relaxing, under 0.02 eV, was only estimated.", "Of 4 candidate hops, the potential has a finished band for each. With no correction for the cell's size, it has the limiting hop's top at 0.90 eV. The lowest hops that this calculation left to the potential are one of 7.92 Å along ⟨−1 1 1⟩, with its top at 2.22 eV; one of 9.15 Å along ⟨2 −2 1⟩, at 2.50 eV by a path that bows 3.1 Å; one of 10.24 Å, at 3.01 eV.", "Joining hops into one network in all three directions takes 2.05 eV, by a calculation that rests partly on structures which only the potential relaxed. The 2.05 eV is by Mg's own sites alone, and a path by way of Cd's is probably lower.", "In the supercell the potential has 0.90 eV for the saddle that limits its own easiest path, and on the same structures, with no atom moved, a second potential, PET-OMat, has 0.73 eV."]}, "run_times": {"this_property": ["The learned potential PET-MAD, relaxations and nudged elastic bands for a vacancy's hops, then single points of the smaller cell in PET-OMat (63 atoms, at least 4 paths, minima and saddles relaxed again with 255 atoms): 5.4 min on 16 vCPUs (AMD EPYC).", "The learned potential PET-MAD, finite-difference Hessian to precondition DFT's steps, 2 runs (63 atoms): 67 s each on 4 vCPUs (AMD EPYC).", "r²SCAN+rVV10 single point, 2 runs (63 atoms, 1 k-point, charged cell): 15 to 35 s each on 16 vCPUs (AMD EPYC).", "Together these used 1.8 vCPU-hours."]}}